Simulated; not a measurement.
{"formula": "CaCl2", "space_group": "Pnnm", "property": "the cohesive energy", "method": {"name": "diffusion Monte Carlo on cohesion, starting from the crystal as relaxed in r²SCAN+rVV10", "program": "QMCPACK 4.4.0; Quantum ESPRESSO 7.5", "as_run": ["QMCPACK calculated the energy by diffusion Monte Carlo, with the nodes of LDA's orbitals, for the structure that r²SCAN+rVV10 relaxed, and moved no atom."], "by_quantity": ["cohesive energy: diffusion Monte Carlo"], "in_general": "Fixed-node diffusion Monte Carlo on LDA's orbitals with ccECP pseudopotentials, extrapolated from two supercells and two time steps, without vibrations or spin–orbit coupling. In our tests this set-up missed twelve simple crystals' measurements without zero-point energy (Goldzak et al., 2022) by 0.05 eV per atom on average and 0.12 at most. r²SCAN's average was 0.06. This set-up missed some compounds of Ti or later groups' metals by up to 0.8. Quantum ESPRESSO gives the crystal's orbitals and size corrections, and QMCPACK its energy. The free atoms are QMCPACK's on PySCF's orbitals, or PySCF's alone for H, Li, Be, Na and Mg. Our own scripts extrapolate the energies.", "caveats": ["The error is that of the walks' statistics and of the extrapolation from two supercells to an endless crystal, with an allowance for the fixed nodes and the pseudopotentials. That allowance, 0.06 eV per atom, mostly cancels between two forms of one formula. But a run scatters by about 0.02, or about its statistical error where that is larger, and such scatter doesn't cancel."]}, "notes": ["QMCPACK calculated the energy by diffusion Monte Carlo, with the nodes of LDA's orbitals, for the structure that r²SCAN+rVV10 relaxed, and moved no atom.", "The error is that of the walks' statistics and of the extrapolation from two supercells to an endless crystal, with an allowance for the fixed nodes and the pseudopotentials. That allowance, 0.06 eV per atom, mostly cancels between two forms of one formula. But a run scatters by about 0.02, or about its statistical error where that is larger, and such scatter doesn't cancel. The statistical error is a chosen aim, which longer walks would lower."], "values": {"cohesive_energy_by_diffusion_Monte_Carlo_in_eV_per_atom": 4.26, "correction_by_diffusion_Monte_Carlo_to_the_cohesive_energy_in_eV_per_atom": -0.15}, "structure": {"cell": {"a": 6.16, "b": 6.463, "c": 4.124}, "sites": [["Ca", "2a", 0, 0, 0], ["Cl", "4g", 0.2628, 0.3402, 0]], "relaxed_in": "r²SCAN+rVV10", "starting_structure": "a measured one from the Crystallography Open Database"}, "notes_on_the_results": {"notes": ["Cohesive energy by diffusion Monte Carlo: 4.26 ± 0.09 eV per atom, from free atoms with the same pseudopotentials, without zero-point motion.", "r²SCAN+rVV10 itself gives 4.41 eV per atom, so the correction by diffusion Monte Carlo is −0.15 ± 0.09.", "The walks were in supercells of 6 and 36 atoms at a time step of 0.025 Ha⁻¹, and in the smaller at 0.05 too. Their cohesive energies were first corrected in LDA, by +0.240 and +0.001 eV per atom for their k-points, and by −0.922 and −0.154 for their size, after Kwee, Zhang and Krakauer (2008). The extrapolation to an endless crystal then changes the larger's by +0.059, and that to no time step by −0.043. The walks' statistics alone give an error of 0.021."], "on_the_method": {"uncertainty_of_the_calculation": {"cohesive energy": "0.09 eV per atom"}}}, "run_times": {"this_calculation": ["Quantum ESPRESSO, LDA ground states without and with the KZK finite-size correction (6 atoms, 96 k-points, 350 Ry cutoff): 3.9 min on 16 vCPUs (Intel Xeon)."]}}